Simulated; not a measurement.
{"title": "The residual resistivity of CuAl2 (θ phase) with In on sites of Al, 6.2 for each 100 of all its sites, which is 9% of its Al sites", "composition, at.%": {"Cu": 33.3, "Al": 60.5, "In": 6.2}, "the perfect crystal": "CuAl2 (θ phase), I4/mcm (140)", "series": ["The residual resistivity of CuAl2 (θ phase) with In on sites of Al", "The residual resistivity of CuAl2 (θ phase) with defects, about 6 for each 100 of all the crystal's sites", "The residual resistivity of aluminides with In on sites of Al, about 6 for each 100 of all the crystal's sites"], "method": "The Kubo–Greenwood formula, summed by our own script on the levels and velocities of plane-wave PAW DFT in VASP 6.6.1, in r²SCAN, PBEsol and LDA, all on structures that PBEsol relaxed at 400 eV on 2×2×2 k-points. Each method has one self-consistent run on each cell, on 8 other inequivalent k-points, at 400 eV, with a Gaussian smearing of 0.1 eV and the PBE PAW datasets Al, Cu and In. The runs have no spin, and no moments were tried. A periodic cell conducts perfectly by itself, so each one's conductivity, as a mean over directions, was summed with an added scattering rate η of 0.1 to 0.5 eV (a Lorentzian's half width), and fitted to 1/(ρ + aη) + cη. The result is the cells' mean ρ, and the extrapolation is our own. The atoms are at rest, so it leaves out phonons, as well as grain boundaries, surfaces, spin–orbit coupling and localisation beyond the cell.", "structures found by": "Three supercells of different shapes each had 70 Cu and 140 Al sites. In each, 13 random Al atoms were replaced by In. Each cell was shaken and relaxed on the learned potential PET-MAD, and PBEsol then relaxed its atoms and its cell. The disorder is frozen in, and wasn't annealed. We didn't calculate whether the crystal would hold so much, or would hold it in this form, so a real film may instead have other defects, clusters or a second phase.", "our tests": "We compared about 680 of our results with about 3 defects for each 100 sites, in PBEsol, with the dilute limit by another method and program, which they needn't match exactly. In hosts with ample carriers, about 530 defects with no spin gave a median of 0.99 times that limit, with four fifths between 0.78 and 1.22 times, and all between 0.3 and 2.5. Another 70 weak scatterers, whose limit is under 5 µΩ·cm, gave 0.8 to 2.3 times, and 34 that were run with spin 0.2 to 1.9. In semimetals and other hosts with few carriers, 46 gave 0.1 to 3.3 times. That leaves out the cases that we call unresolved and ten whose guests lay in another place, and no larger amount was compared. The functionals share these errors, so their spread is no bound on them.", "lab check": "This method narrowly passed its lab check on crystals. r²SCAN (or PBEsol, for three with moments) was off by a factor of 1.32 on average, where our limit for passing is 1.35, against the measured residual resistivities of 21 crystals with 2 to 26% of vacancies or solutes. It gave 0.6 to 1.3 times the measured value, but 3.5 times for one nitride whose perfect crystal is unstable. It put in the right order all ten pairs that differ only in amount, and whose measured values differ by over 20%. None had interstitials or exchanged atoms, and none was of NiAl, TiN, Ru, Mo, Rh or Ir.", "doubts": ["The perfect crystal should give zero, but gives 0.77 µΩ·cm in r²SCAN, 0.72 µΩ·cm in PBEsol and 0.66 µΩ·cm in LDA, as the fit can take low transitions between a crystal's own bands for scattering. This value may be too high by about as much.", "Some of these results are doubtful; see the notes after them."], "the methods' range, as % of their mean": 21, "each element's rough share of the states at the Fermi level within the atoms' spheres, in r²SCAN, %": {"Cu": 49, "Al": 37, "In": 14}, "the first cell": {"vectors, Å": [[-12.128, -6.053, 4.825], [-6.123, 12.181, -4.878], [-3.054, -9.122, -12.17]], "atoms, Å": [["Al", -17.31, -2.0, -9.79], ["Al", -16.21, -5.05, -9.81], ["Al", -17.34, -3.94, -7.35], ["Al", -14.29, 1.0, -12.23], ["Al", -13.19, -2.01, -12.24], ["Al", -14.32, -0.9, -9.8], ["Al", -5.11, -8.13, -9.75], ["Al", -10.12, -0.97, -12.2], ["Al", -11.26, 2.14, -12.17], ["Al", -14.17, -5.02, -7.34], ["Al", -13.11, -10.07, -4.91], ["Al", -13.1, -8.18, -7.32], ["Al", -14.21, -7.06, -4.87], ["Al", -11.09, -1.94, -9.78], ["Al", -10.08, -7.06, -7.34], ["Al", -10.06, -5.12, -9.72], ["Al", -11.17, -4.02, -7.31], ["Al", -8.18, 1.01, -12.17], ["Al", -7.07, -4.02, -9.72], ["Al", -7.08, -2.06, -12.15], ["Al", -8.17, -0.98, -9.73], ["Al", -8.15, -5.13, -7.33], ["Al", -13.2, 2.07, -9.84], ["Al", -7.05, -8.15, -7.33], ["Al", -8.17, -7.03, -4.98], ["Al", -5.16, -2.11, -9.69], ["Al", -4.0, -7.04, -7.34], ["Al", -4.03, -5.13, -9.73], ["Al", -5.11, -4.02, -7.31], ["Al", -11.18, -8.16, -4.91], ["Al", -16.24, -0.94, -7.37], ["Al", -16.23, 1.0, -9.8], ["Al", -17.33, 2.1, -7.37], ["Al", -14.33, 0.94, -7.38], ["Al", -13.19, -2.04, -7.36], ["Al", -14.32, -0.94, -4.94], ["Al", -11.2, 4.06, -9.83], ["Al", -10.14, -1.0, -7.36], ["Al", -10.07, 0.94, -9.89], ["Al", -2.08, -5.12, -7.32], ["Al", -7.07, 2.1, -9.77], ["Al", -19.23, -2.01, -7.38], ["Al", -8.2, 5.15, -9.8], ["Al", -11.11, -1.97, -4.89], ["Al", -10.11, -7.07, -2.47], ["Al", -10.07, -5.17, -4.9], ["Al", -11.16, -4.05, -2.45], ["Al", -8.18, 0.96, -7.42], ["Al", -7.05, -4.04, -4.93], ["Al", -7.03, -2.11, -7.36], ["Al", -17.32, -2.02, -4.96], ["Al", -4.02, -1.01, -7.35], ["Al", -16.19, -5.08, -4.9], ["Al", -5.14, 2.07, -7.35], ["Al", -5.06, -2.08, -4.91], ["Al", -10.04, 5.21, -7.4], ["Al", -3.98, -5.11, -4.93], ["Al", -4.92, -4.12, -2.47], ["Al", -14.28, -5.15, -2.46], ["Al", -19.22, 2.12, -4.96], ["Al", -13.12, -8.17, -2.48], ["Al", -2.06, -1.0, -4.87], ["Al", -17.31, 4.04, -4.9], ["Al", -16.32, -1.04, -2.54], ["Al", -16.25, 1.01, -4.95], ["Al", -17.32, 2.15, -2.49], ["Al", -8.18, -5.13, -2.45], ["Al", -13.3, 1.96, -4.93], ["Al", -14.31, 5.2, -4.82], ["Al", -13.13, -2.04, -2.46], ["Al", -14.26, -0.91, 0.04], ["Al", -10.14, -0.99, -2.42], ["Al", -10.19, 1.06, -4.81], ["Al", -11.22, 2.09, -2.38], ["Al", -8.15, 7.12, -7.33], ["Al", -7.06, 4.07, -7.38], ["Al", -8.19, 5.2, -4.89], ["Al", -11.06, -1.92, 0.03], ["Al", -16.19, 5.18, -2.47], ["Al", -10.07, -5.1, 0.0], ["Al", -11.15, -3.98, 2.45], ["Al", -8.22, 0.95, -2.39], ["Al", -7.06, -3.99, 0.05], ["Al", -8.17, -0.92, 0.04], ["Al", -5.0, 4.2, -4.85], ["Al", -3.95, -0.96, -2.45], ["Al", -3.95, 0.96, -4.88], ["Al", -5.07, 2.09, -2.41], ["Al", -2.08, 0.97, -2.38], ["Al", -7.09, 8.17, -4.92], ["Al", -0.97, -2.05, -2.43], ["Al", -2.07, -0.93, -0.04], ["Al", -14.27, 7.1, -2.42], ["Al", -13.13, 2.13, 0.04], ["Al", -13.18, 4.06, -2.43], ["Al", -17.32, -3.95, -12.2], ["Al", -5.07, -2.06, 0.02], ["Al", -10.09, 5.19, -2.39], ["Al", -10.11, 7.1, -4.87], ["Al", -11.24, 8.21, -2.46], ["Al", -14.31, -5.09, -12.24], ["Al", -13.13, -10.07, -9.72], ["Al", -10.11, 0.99, 0.0], ["Al", -14.23, -7.04, -9.77], ["Al", -8.19, 7.07, -2.47], ["Al", -7.07, 4.09, -2.46], ["Al", -11.23, -3.94, -12.21], ["Al", -17.27, 4.08, -0.08], ["Al", -4.02, 5.14, -2.42], ["Al", -16.22, 1.05, -0.04], ["Al", -8.08, -1.07, -14.59], ["Al", -11.21, -8.18, -9.71], ["Al", -16.21, -0.91, -12.21], ["Al", -10.09, -11.18, -9.75], ["Al", -11.17, -10.08, -7.32], ["Al", -8.02, -4.96, -12.17], ["Al", -7.04, -10.07, -9.74], ["Al", -3.97, 0.97, 0.02], ["Al", -8.12, -7.07, -9.71], ["Al", -17.31, -8.13, -9.8], ["Al", -4.02, -7.03, -12.17], ["Al", -13.11, -2.04, 2.45], ["Al", -5.14, -4.0, -12.13], ["Al", -14.22, -11.19, -7.32], ["Al", -19.2, -3.93, -9.8], ["Al", -19.22, -2.02, -12.21], ["Al", -14.21, -13.08, -4.91], ["Cu", -18.3, -6.0, -8.57], ["Cu", -6.17, 0.02, -10.94], ["Cu", -15.29, -2.96, -11.01], ["Cu", -15.3, -2.99, -8.56], ["Cu", -12.25, 0.02, -13.42], ["Cu", -12.2, 0.03, -11.01], ["Cu", -15.17, -9.16, -6.1], ["Cu", -15.19, -9.12, -3.7], ["Cu", -12.14, -6.12, -8.53], ["Cu", -12.14, -6.14, -6.12], ["Cu", -9.14, -3.04, -10.96], ["Cu", -9.13, -3.04, -8.53], ["Cu", -9.12, -9.12, -6.13], ["Cu", -15.3, 3.02, -8.59], ["Cu", -6.08, -6.08, -8.53], ["Cu", -6.07, -6.09, -6.12], ["Cu", -18.28, 0.05, -8.58], ["Cu", -18.28, 0.04, -6.16], ["Cu", -15.29, -3.0, -6.15], ["Cu", -15.26, -2.99, -3.69], ["Cu", -12.25, -0.05, -8.6], ["Cu", -12.24, -0.06, -6.11], ["Cu", -9.16, 3.06, -11.0], ["Cu", -9.08, 3.1, -8.59], ["Cu", -12.14, -6.13, -3.67], ["Cu", -12.13, -6.12, -1.26], ["Cu", -9.13, -3.11, -6.12], ["Cu", -9.18, -3.12, -3.67], ["Cu", -6.1, 0.0, -8.54], ["Cu", -5.99, -0.03, -6.13], ["Cu", -6.03, -6.02, -3.7], ["Cu", -12.2, 6.23, -6.11], ["Cu", -3.04, -3.05, -6.11], ["Cu", -3.01, -3.03, -3.68], ["Cu", -6.14, 6.13, -8.56], ["Cu", -6.12, 6.12, -6.11], ["Cu", -15.31, 3.04, -6.12], ["Cu", -15.25, 3.14, -3.7], ["Cu", -15.24, -2.98, -1.27], ["Cu", -3.09, 3.07, -3.62], ["Cu", -12.16, 0.0, -3.67], ["Cu", -12.14, 0.01, -1.2], ["Cu", -9.08, 3.12, -6.13], ["Cu", -9.12, 3.08, -3.63], ["Cu", -12.11, -6.09, 1.2], ["Cu", -12.12, -6.04, 3.61], ["Cu", -9.16, -3.05, -1.21], ["Cu", -9.1, -3.02, 1.22], ["Cu", -5.96, 0.03, -3.65], ["Cu", -6.02, 0.01, -1.22], ["Cu", -9.13, 9.18, -6.11], ["Cu", -9.19, 9.14, -3.69], ["Cu", -15.25, 3.15, -1.24], ["Cu", -18.26, -6.03, -10.99], ["Cu", -12.22, 6.18, -3.65], ["Cu", -12.19, 6.13, -1.24], ["Cu", -12.17, 0.04, 1.22], ["Cu", -15.18, -9.15, -8.54], ["Cu", -9.19, 3.11, -1.23], ["Cu", -12.2, -6.09, -10.97], ["Cu", -6.13, 6.13, -3.66], ["Cu", -9.16, -3.02, -13.4], ["Cu", -12.15, -12.13, -8.53], ["Cu", -12.15, -12.14, -6.12], ["Cu", -9.1, -9.15, -10.95], ["Cu", -9.12, -9.12, -8.54], ["Cu", -3.03, 3.05, -1.2], ["Cu", -6.09, -6.08, -10.95], ["Cu", -9.14, 3.13, -15.85], ["Cu", -9.15, 3.12, -13.41], ["In", -16.14, -6.98, -7.34], ["In", -13.08, -3.9, -9.79], ["In", -10.05, 0.93, -14.64], ["In", -13.08, -3.94, -4.88], ["In", -11.17, 2.02, -7.39], ["In", -8.19, -0.89, -4.92], ["In", -13.2, 4.07, -7.36], ["In", -14.34, 0.94, -2.42], ["In", -13.04, -3.91, -0.04], ["In", -11.28, 4.02, -4.85], ["In", -6.95, 2.18, -4.88], ["In", -6.95, -2.18, -2.42], ["In", -6.96, 2.18, -0.01]]}, "notes_on_the_results": {"doubts": ["In r²SCAN, PBEsol and LDA a higher range of η moves the value by over 20%."]}, "run_times": ["relaxations with the learned potential PET-MAD, and not DFT, 4 runs (210 atoms): 21 to 43 s each on 4 vCPUs (AMD EPYC, Intel Xeon).", "PBEsol relaxation, in VASP, 4 runs (210 atoms): 405 to 3,138 s each on 32 vCPUs (AMD EPYC, Intel Xeon).", "r²SCAN single point with optical matrix elements, in VASP, 6 runs (210 atoms): 1,344 to 4,210 s each on 32 vCPUs (AMD EPYC, Intel Xeon).", "PBEsol single point with optical matrix elements, in VASP, 6 runs (210 atoms): 1,330 to 2,295 s each on 32 vCPUs (AMD EPYC, Intel Xeon).", "LDA single point with optical matrix elements, in VASP, 6 runs (210 atoms): 1,316 to 2,028 s each on 32 vCPUs (AMD EPYC, Intel Xeon)."]}